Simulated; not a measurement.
{"formula": "Au6Al2Sn", "space_group": "C2/m", "property": "plasma frequency and Fermi velocity", "method": {"name": "r²SCAN", "program": "The DFT code and BoltzTraP2 26.3.1", "known_error": "In our tests on 28 metals, its plasma frequencies missed the measured ones by 13% in the median and were mostly too high, most of all in the magnets Fe and FeSn, at 1.7 and 2.6 times the measured."}, "notes": ["BoltzTraP2 interpolated the bands from 852 irreducible k-points. The sums over the Fermi surface are at 300 K, without spin–orbit coupling. The plasma frequency is Drude's, unscreened. All electrons are taken to have one mean free path λ, which isn't calculated. Correlations that make electrons heavier are left out."], "structure": {"cell": {"a": 8.234, "b": 4.578, "c": 9.155, "beta": 98.8}, "sites": [["Au", "4i", 0.0958, 0, 0.7066], ["Au", "4i", 0.3427, 0, 0.0935], ["Au", "4i", 0.4094, 0, 0.6255], ["Al", "4i", 0.2434, 0, 0.361], ["Sn", "2a", 0, 0, 0]], "relaxed_in": "r²SCAN", "starting_structure": "a calculated one from the Alexandria database"}, "values": {"plasma_frequency_eV": 6.35, "rms_fermi_velocity_1e5_m_per_s": 9.93, "resistivity_times_mean_free_path_1e-16_ohm_m2": 12.7, "lowest_plasma_frequency_eV": 5.01, "highest_plasma_frequency_eV": 7.03, "resistivity_times_mean_free_path_along_best_axis_1e-16_ohm_m2": 10.7, "resistivity_times_mean_free_path_along_worst_axis_1e-16_ohm_m2": 18.6}, "ground_state": {"method": "r²SCAN", "program": "dft", "energy_above_hull_meV_per_atom": 53, "magnetic_order": "none"}, "notes_on_the_results": {"notes": ["The plasma frequency is 7.03 eV along b, 6.83 at 11° from a and 5.01 at 11° from the normal to the ab plane, with a root mean square of 6.35. On their own k-mesh, these sums have 0.30 states per eV and atom at the Fermi level.", "The resistivity times λ is 10.7 × 10⁻¹⁶ Ω m² along b, 11.1 at 12° from a and 18.6 at 12° from the normal to the ab plane, with a harmonic mean of 12.7."]}, "run_times": {"this_property": ["r²SCAN single point with band energies, 5 runs (9 atoms, 288 k-points): from 12 s (bands at 117 k-points) to 22 s (bands at 852 k-points) on 16 vCPUs (AMD EPYC), summing to 82 s.", "BoltzTraP2, band interpolation and Boltzmann transport, 3 runs (9 atoms, 7 bands): from 15 s (117 irreducible k-points) to 23 s (852 irreducible k-points) on 4 vCPUs (AMD EPYC), summing to 60 s.", "Together these used 26 vCPU-minutes."]}}